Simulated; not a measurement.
{"material": "amorphous Zn₆₆In₂₁Ga₁₃ oxide", "family": "amorphous oxide semiconductors", "design": {"base": "Zn", "second": "Ga", "second_percent": 13, "third": "In", "third_percent": 21, "fourth": null, "fourth_percent": 0}, "nominal_atomic_percent": {"Ga": 5.99, "In": 9.68, "O": 53.92, "Zn": 30.41}, "method": "One cell of this glass, which learned potentials quenched from the melt and DFT then relaxed. One cell's values scatter about the glass's. Springs kept the hot anions from pairing. So fast a quench leaves more disorder than a real glass has, and the composition may really crystallise or unmix. VASP then calculated the cells in r²SCAN+rVV10 at one k-point, without spin. A cell counts as relaxed if no force is over 0.15 eV/Å. A learned potential proposes how the ions follow a strain or a field, and directions in which it slides are pinned. That can leave one cell's modulus a fifth too high. The moduli are Voigt's averages, an upper bound. Neighbours are counted within 1.32 times the cation's usual distance to its three nearest anions, and their means are over the cations. The mean bond length averages each kind of bond's median. The formation energy is from the elements' crystals and molecules, whose runs had their own cutoff and k-meshes, with no correction. The electrons' responses are plain r²SCAN's. The spectrum is of independent electrons on a finer mesh, with the empty bands raised by HSE06's shift. Tauc's line is fitted where α is 30,000 to 200,000 per cm, and no gap is given where it ends well below the cells' lowest transitions. The index is at 633 nm, from ε∞ in a finite field, with that spectrum's dispersion.", "check_against_measurements": {"summary": "Against measurements on dense films and bulk glasses of oxides and oxynitrides, this method's mean error, and its root-mean-square error in a change, were: density 1% low and 5% (45 cases); Young's modulus 18% low and 21% (29 cases); index 1% high and 3% (34 cases); dielectric constant κ 3% low and 37% (76 cases); Tauc gap 13% low and 23% (31 cases, and 1 with no value). Over amorphous materials of all sorts, they were 1% high and 2% for 50 bond lengths, and 1% high and 13% for 53 coordination numbers. No formation energy or thermal conductivity was compared.", "properties": {"density": {"bar": "met", "least_change_taken_as_resolved": "12%"}, "Young's modulus": {"bar": "missed, with an error in a change of 21% (23% among films), against a bar of 11% and 64% for predicting no change", "least_change_taken_as_resolved": "26%"}, "refractive index": {"bar": "missed, with an error in a change of 4.1% among films, against a bar of 3.5% and 19% for predicting no change", "least_change_taken_as_resolved": "7%"}, "dielectric constant κ": {"bar": "missed, with an error in a change of 37% (45% among films), against a bar of 15% and 90% for predicting no change", "least_change_taken_as_resolved": "57%"}, "mean bond length": {"bar": "missed, with an error in a change of 2.7% among films, against a bar of 2% and 22% for predicting no change", "least_change_taken_as_resolved": "4%"}, "mean coordination number": {"bar": "missed, with an error in a change of 13% (15% among films), against a bar of 10% and 69% for predicting no change", "least_change_taken_as_resolved": "17%"}}}, "atoms_in_the_cell": {"Ga": 7, "In": 9, "O": 55, "Zn": 31}, "density_g_per_cm3": 5.809, "youngs_modulus_gpa": 93.662, "mean_coordination": 4.426, "mean_bond_length_angstrom": 2.004, "formation_energy_ev_per_atom": -1.663, "bulk_modulus_gpa": 92.572, "shear_modulus_gpa": 35.175, "failures": [], "structure_from_the_learned_potential": {"cubic_cell_side_angstrom": 10.872, "positions_angstrom": {"Ga": [[0.266, 9.369, 10.152], [5.79, 8.868, 1.811], [6.723, 3.04, 0.846], [10.152, 6.237, 9.371], [3.612, 7.478, 5.991], [5.795, 10.157, 8.365], [0.487, 2.017, 6.474]], "In": [[6.154, 2.649, 8.359], [9.081, 0.077, 8.102], [1.438, 3.602, 1.211], [0.143, 7.211, 1.72], [5.609, 10.18, 4.978], [2.911, 10.374, 7.739], [2.776, 4.558, 7.729], [1.561, 4.344, 4.698], [6.09, 5.263, 6.065]], "O": [[2.675, 3.318, 10.458], [3.921, 8.479, 1.481], [9.44, 0.615, 2.903], [8.769, 7.076, 8.419], [0.636, 2.285, 4.499], [7.436, 4.589, 1.397], [3.123, 1.397, 8.591], [9.243, 4.552, 9.665], [1.848, 10.2, 9.722], [8.034, 1.846, 7.976], [10.728, 5.404, 4.356], [4.862, 10.624, 6.86], [4.455, 9.074, 9.11], [0.561, 7.728, 9.383], [1.594, 10.383, 3.224], [0.725, 1.502, 0.55], [10.818, 1.589, 8.323], [6.477, 6.675, 10.006], [6.736, 9.295, 0.248], [5.138, 6.919, 6.896], [7.891, 6.317, 5.429], [2.573, 5.886, 5.962], [0.837, 5.488, 8.368], [9.819, 8.131, 3.258], [2.574, 3.861, 2.951], [0.528, 9.237, 1.098], [4.559, 5.461, 1.441], [8.355, 3.316, 4.381], [4.65, 3.593, 7.251], [10.482, 8.119, 6.213], [5.611, 2.549, 2.244], [6.645, 7.415, 2.472], [4.185, 8.559, 4.621], [9.993, 3.385, 6.532], [5.817, 10.348, 2.871], [1.525, 0.334, 6.264], [7.231, 4.328, 7.523], [5.864, 0.774, 9.464], [8.004, 1.791, 0.401], [7.457, 9.445, 8.058], [1.747, 7.31, 3.199], [1.562, 5.83, 0.849], [3.97, 1.172, 4.402], [5.553, 3.287, 10.293], [5.265, 4.0, 4.63], [9.627, 6.621, 0.326], [9.439, 9.965, 9.872], [2.101, 3.132, 6.387], [3.633, 0.483, 0.871], [2.392, 8.482, 6.964], [7.575, 9.13, 5.092], [3.597, 5.853, 9.219], [9.639, 0.331, 6.062], [10.298, 3.497, 1.788], [6.922, 1.086, 5.073]], "Zn": [[7.853, 8.313, 9.787], [7.923, 7.618, 3.854], [0.243, 9.866, 6.006], [3.578, 9.594, 10.751], [2.066, 0.96, 4.396], [7.565, 5.516, 8.942], [1.899, 6.377, 9.919], [4.133, 2.541, 5.726], [2.885, 8.933, 3.278], [8.374, 2.161, 6.034], [4.989, 7.202, 8.846], [7.19, 0.178, 0.027], [9.559, 3.185, 8.417], [8.409, 10.78, 4.443], [9.218, 4.76, 0.818], [4.487, 4.139, 2.864], [1.753, 0.088, 1.339], [6.612, 2.642, 3.938], [9.76, 1.595, 1.1], [3.11, 6.607, 1.925], [0.971, 7.234, 7.374], [9.184, 4.837, 5.369], [8.334, 7.973, 6.638], [4.141, 4.605, 10.63], [0.201, 7.254, 4.561], [10.527, 9.916, 2.799], [4.569, 0.912, 2.521], [4.075, 1.698, 10.244], [6.413, 6.17, 1.047], [1.449, 1.5, 9.559], [9.893, 2.576, 3.524]]}}, "structure_relaxed_by_dft": {"cubic_cell_side_angstrom": 10.817, "positions_angstrom": {"Ga": [[0.284, 9.224, 10.057], [5.79, 8.837, 1.819], [6.722, 3.021, 0.828], [10.102, 6.13, 9.321], [3.497, 7.52, 5.906], [5.792, 10.072, 8.343], [0.403, 1.944, 6.37]], "In": [[6.105, 2.544, 8.294], [9.05, 0.039, 7.997], [1.438, 3.611, 1.228], [0.115, 7.153, 1.763], [5.605, 10.216, 4.966], [2.937, 10.408, 7.687], [2.673, 3.836, 8.225], [1.518, 4.354, 4.715], [6.042, 5.282, 5.995]], "O": [[2.751, 3.432, 10.431], [3.927, 8.469, 1.459], [9.383, 0.651, 2.886], [8.71, 6.975, 8.378], [0.622, 2.294, 4.444], [7.389, 4.568, 1.451], [2.994, 1.556, 8.607], [9.112, 4.483, 9.65], [1.851, 10.129, 9.622], [8.0, 1.799, 7.966], [10.652, 5.381, 4.113], [4.877, 10.706, 6.872], [4.416, 8.998, 9.019], [0.603, 7.595, 9.273], [1.552, 10.354, 3.229], [0.76, 1.529, 0.583], [10.743, 1.581, 8.263], [6.38, 6.552, 9.924], [6.744, 9.188, 0.234], [5.02, 6.896, 6.775], [7.834, 6.331, 5.408], [2.173, 6.179, 5.718], [0.815, 5.233, 8.442], [9.816, 8.103, 3.3], [2.557, 3.826, 2.967], [0.524, 9.178, 1.068], [4.569, 5.499, 1.476], [8.262, 3.39, 4.311], [4.585, 3.491, 7.283], [10.443, 7.991, 6.229], [5.559, 2.549, 2.2], [6.631, 7.386, 2.511], [4.168, 8.642, 4.603], [9.925, 3.415, 6.471], [5.85, 10.347, 2.841], [1.587, 0.36, 6.223], [7.178, 4.23, 7.376], [5.78, 0.729, 9.482], [7.981, 1.759, 0.379], [7.444, 9.363, 8.01], [1.781, 7.347, 3.122], [1.522, 5.79, 0.858], [3.99, 1.162, 4.377], [5.561, 3.277, 10.213], [5.186, 3.999, 4.618], [9.553, 6.622, 0.313], [9.423, 9.888, 9.779], [2.055, 3.145, 6.362], [3.578, 0.476, 0.859], [2.311, 8.544, 6.931], [7.55, 9.163, 5.094], [3.565, 5.722, 9.077], [9.758, 0.298, 6.033], [10.241, 3.484, 1.755], [6.914, 1.162, 5.109]], "Zn": [[7.859, 8.204, 9.746], [7.943, 7.654, 3.859], [0.426, 9.685, 6.051], [3.585, 9.535, 10.669], [2.075, 1.0, 4.354], [7.489, 5.414, 8.842], [1.924, 6.254, 9.857], [4.059, 2.585, 5.677], [2.895, 8.963, 3.227], [8.186, 2.418, 6.076], [4.906, 7.109, 8.731], [7.184, 0.138, 0.03], [9.555, 3.173, 8.389], [8.445, 0.001, 4.521], [9.16, 4.765, 0.845], [4.454, 4.141, 2.836], [1.72, 0.044, 1.348], [6.55, 2.641, 3.886], [9.723, 1.592, 1.094], [3.092, 6.601, 1.9], [1.061, 6.977, 7.296], [9.157, 4.905, 5.242], [8.355, 7.933, 6.602], [4.31, 4.729, 10.567], [0.389, 7.178, 4.597], [10.442, 9.879, 2.803], [4.542, 0.907, 2.486], [4.044, 1.745, 10.266], [6.442, 6.181, 1.056], [1.306, 1.302, 9.557], [9.811, 2.615, 3.505]]}}, "run_times": ["melt and quench on the learned potential PET-MAD-S 1.6 (with VASP's single points, to correct its pressure), 6 runs (102 atoms): 1,860 to 5,052 s each on 16 vCPUs (AMD EPYC, Intel Xeon).", "r²SCAN+rVV10 relaxation in VASP, 6 runs (102 atoms): 1,138 to 2,992 s each on 16 vCPUs (AMD EPYC, Intel Xeon).", "r²SCAN response to a field in VASP, 4 runs (102 atoms): 2,365 to 3,202 s each on 16 vCPUs (AMD EPYC, Intel Xeon).", "r²SCAN+rVV10 force constants in VASP, 4 runs (102 atoms): 1,660 to 2,537 s each on 16 vCPUs (AMD EPYC, Intel Xeon).", "r²SCAN+rVV10 elastic constants in VASP, 6 runs (102 atoms): 2,510 to 5,273 s each on 16 vCPUs (AMD EPYC, Intel Xeon).", "HSE06 levels in VASP, 4 runs (102 atoms): 264 to 585 s each on 16 vCPUs (AMD EPYC, Intel Xeon).", "r²SCAN optical spectrum in VASP, 4 runs (102 atoms): 1,284 to 3,656 s each on 16 vCPUs (AMD EPYC, Intel Xeon)."]}